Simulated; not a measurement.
{"step": "MoO2Cl2* → MoO2Cl* + Cl*", "covered_by": "O*, 22 in the cell, or 16.3 a nm²", "face": "Mo₃Si(110)", "about": "Part of a network of reactions for the thermal atomic layer deposition of Mo3Si on itself. The slab was cut from the crystal at rev-vdW-DF2's lattice (a = 4.891 Å), and is 6.7 Å thick, with its lowest 44% of atoms held and Si outermost. In rev-vdW-DF2 it had the lowest surface energy of 15 endings of 5 low-index faces that aren't polar, each in its smallest cell, at chemical potentials midway between those of the film's equilibria with its two neighbouring solids. In rev-vdW-DF2's tests of this slab with Cl, CO and an adatom, a finer k-mesh than the energies' moved an energy of adsorption by up to 0.008 eV (0.5%), a wider cell (where the site was the same) by 0.005 eV (0.3%), and more held layers by 0.05 eV (3.1%), where the percentages are of those energies' mean size.", "method": "Plane-wave PAW DFT in our DFT code. rev-vdW-DF2 made the structures and vibrations, from starts that learned potentials proposed, and r²SCAN+rVV10, optB88-vdW and RPBE are single points on those structures. optB88-vdW is close kin to rev-vdW-DF2, so their agreement shows little. RPBE has no dispersion, so it binds large fragments too weakly, to the slab and to each other. A star marks what is adsorbed. Energies are electronic, with no zero-point energy unless they say so. PET-MAD ran with D3 dispersion. The slab is Mo48Si24, with its lowest 32 atoms held, in a cell of 1.35 nm² by 25 Å, with a dipole correction. Its k-mesh is 2×2 shifted for structures and 3×3 shifted for energies, which are extrapolated from a Gaussian smearing of 0.2 eV. Each energy had a search for lower electronic states. rev-vdW-DF2's also tested for a magnet, and the other methods have spin only where it found one. In a bond or a structure the slab's atoms are marked (s) and the layer's (l), and z is from the slab's highest atom under the layer alone. Atoms count as bonded within 1.22 times the sum of their covalent radii plus 0.1 Å, and hollows of different stacking aren't told apart. Wavenumbers are with the slab held still, so by the reduced mass the stretch of a bond to one of its atoms is too low, by up to about half where that atom is much the lighter. The layer is held still too, so the stretch of a heavy atom's bond to one of its light atoms can be several times too low. The layer's copies are spectators, and whatever the equation names is added to them. Every structure has that same count, which stay whole on the slab but are arranged anew, and its energy is taken against the layer alone, as its own search arranged it, which needn't be the lowest way. What is added can squeeze the spectators into the rest of a small cell, which can cost more than on a wide face at this coverage. Only a metal atom that is added, bare or in a complex, may bond to spectators, and not if one of its ligands is their like. Any other bond to one counts as another species, and so as another step. Whether such a layer would form, or last at a process's temperature, isn't tested here. Each reactant and product is at its lowest found, in a cell of its own with the whole layer. But MoO2Cl2* was sought by landing the free molecule, so a lower form may lie behind a barrier. A path may pass through such a form, and the values still count from the given one.", "the_layer_alone_in_rev-vdW-DF2": {"copies_by_their_bonds": {"O to 2 Mo and 1 Si": 15, "O to 1 Mo and 1 Si": 4, "O to 2 Si": 2, "O to 3 Mo and 1 Si": 1}, "copies_under_a_slab_atom": 1, "it_rebuilds_the_face": "It moves atoms of the slab by up to about 1.4 Å."}, "search": "The learned potential PET-MAD began 36 scans and 80 guesses with the bonds half made, tried tops in 64 further arrangements of the spectators, and refined the lowest.", "known_errors": ["Against 15 barriers of small molecules on Ru, Rh, Ir and NiAl, derived from measurements (three are those of functionals that match molecular beams, one of them RPBE), the mean absolute error was 0.41 eV (46% of the mean size) in rev-vdW-DF2, 0.50 (55%) in r²SCAN+rVV10, 0.35 (39%) in optB88-vdW and 0.16 (18%) in RPBE. On average rev-vdW-DF2 put the 7 from the gas 0.56 eV (77%) too low, the 5 splittings on the surface 0.29 eV (31%) too low and the 3 recombinations 0.28 eV (22%) too high. In rev-vdW-DF2, 29 differences between them of over 0.2 eV (0.87 on average) were 58% off, and 86% had the right sign. So rev-vdW-DF2 missed our pass mark (0.2 eV and 25%, with differences under 50% off and 85% right in sign). RPBE met it. Trends between faces are barely tested. No measured case had a halogen, a precursor or a large ligand, or was on Mo or a silicide.", "In all 26 whole reactions that were checked against tabulated enthalpies (of metal halides, carbonyls and RuO₄), all four methods put the way from the gaseous precursor to the film too far uphill, by a mean 1.6 to 1.9 eV a molecule (47% to 57% of the mean size). Their spread doesn't show this error, and how it's shared among the steps is unknown.", "That check is of clean faces. Among spectators only two values were checked, water's binding among O on Ru and CO's barrier to burning among O on Rh (with 0.44 of a layer, against the measured 0.5), and the mean absolute error was 0.18 eV (20% of the mean size) in rev-vdW-DF2, 0.33 (37%) in r²SCAN+rVV10, 0.18 (21%) in optB88-vdW and 0.27 (30%) in RPBE. These are too few for a pass.", "A lower arrangement may exist. A fragment that is no step's reactant has seldom had such a start.", "Of 161 random states and tops on covered faces, a search twice as long from another seed found one lower by over 0.1 eV for 29 (18%), by 1.12 eV at most, and only a higher one for 25. It found one for 1 of the 2 that had none.", "In 14 random cases with no spin in the narrower cells, VASP's r²SCAN+rVV10 gave the saddles' heights over their two ends within 0.008 eV of this program's on average (1.0% of their mean size), and 0.04 eV at worst."], "outcome": "Its barrier is unknown, which doesn't show that the step is slow. The search with the potential found no path from these reactants to these products. That may mean that the layer leaves it no room or reacts with it, or only that the search failed.", "notes": ["MoO2Cl2* is bound differently on the clean face (Mo to 3 Mo and 3 Si; Cl to 1 Mo (×2); O to 1 Mo and 1 Si (×2)), so the two faces' values are of unlike states."], "doubts": ["Some of these results are doubtful; see the notes after them."], "notes_on_the_results": {"doubts": ["MoO2Cl2*, with the layer, moves an atom of the slab by about 1.41 Å, so it doesn't simply lie on the face as that was cut.", "In rev-vdW-DF2 1 of 7 starts of MoO2Cl2* didn't stay as they were. The lowest of those bonded to a spectator, or changed or pushed off one, 1.57 eV above the given state.", "On PET-MAD 18 of 112 starts of MoO2Cl2* broke up, so it may split where it reaches the slab, as most of those starts put it in a ready hole in the layer. Its state is only the lowest that stayed whole.", "On PET-MAD 12 of 112 starts of MoO2Cl2* on the clean face broke up, so it may split as it lands. Its state is only the lowest that stayed whole."]}, "run_times": ["a search for a fragment's layers with the learned potential PET-MAD (104 atoms): 3,660 s on 16 vCPUs (AMD EPYC).", "anneals by molecular dynamics, and relaxations with a learned potential, and not DFT (94 atoms): 89 s on one shared H100.", "relaxations with a learned potential, and not DFT (94 atoms): 2 s on one shared H100.", "rev-vdW-DF2 relaxation of a slab in our DFT code, 4 runs (94 atoms): 78 to 118 s each on 16 vCPUs (AMD EPYC).", "rev-vdW-DF2 single point on a slab in our DFT code, with a search for lower electronic states (94 atoms): 411 s on 16 vCPUs (AMD EPYC).", "a search for a fragment's poses with the learned potential PET-MAD (77 atoms): 791 s on 16 vCPUs (AMD EPYC).", "a search for a step's saddles with the learned potential PET-MAD, 2 runs (77 to 99 atoms): 456 to 3,552 s each on 16 vCPUs (AMD EPYC).", "a search for a fragment's poses among spectators with the learned potential PET-MAD (99 atoms): 2,045 s on 16 vCPUs (Intel Xeon)."]}